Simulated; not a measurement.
{"formula": "Sc2ZrAl3", "space_group": "Imma", "property": "relaxed structure and formation energy", "method": {"name": "r²SCAN", "program": "dft", "known_error": "On alloys and other crystals with few anions or none in our tests, it missed measured formation enthalpies by 0.05 eV per atom and volumes by 1.5% on average. Its competing phases and elements may have used any of our builds. Put on one zero, their energies agreed within 0.13 meV per atom in nine of ten, but about one magnetic run in fifty ended in another state."}, "notes": ["A learned potential took the relaxation's first steps, and DFT finished it. No distortion of lower symmetry was looked for, except any that an order of spins or orbitals brings, so the crystal may be unstable against one.", "The hull is built from a list of measured and predicted phases of these elements, in the same method. Most of those were relaxed by a learned potential and then loosely by DFT, which in a few left the potential's cell as it was.", "In our tests the cohesive energies of 22 transition metals missed by 0.4 eV per atom on average, and a compound carries its elements' errors in proportion.", "The states at the Fermi level are averaged over about 0.1 eV.", "A label such as Sc1 counts that element's sites, in the structure's order.", "The formation energy is relative to hcp Sc (ferromagnetic in r²SCAN, unlike the real metal; the moments lower that metal by about 40 meV per Sc atom), ω-Zr (lower in r²SCAN than its usual form) and fcc Al.", "Our list of phases has no other structure of this formula, so none was compared."], "caution": "Some of these results are doubtful; see the notes after them.", "values": {"formation_energy_eV_per_atom": -0.467, "energy_above_hull_meV_per_atom": 32, "cohesive_energy_eV_per_atom": 4.55, "band_gap_eV": 0.0, "states_at_fermi_level_per_eV_per_atom": 0.63, "unenhanced_sommerfeld_coefficient_mJ_per_K2_per_mol_of_atoms": 1.48, "density_g_per_cm3": 3.76, "volume_Å3_per_atom": 19.28, "magnetic_order": "ferromagnetic", "kind_of_order_is_decided_in_this_method": false, "net_moment_μB_per_formula_unit": 0.83, "dimensions_of_bonding": 3, "is_polar": false, "nearest_neighbours_Å": {"Zr–Al": 2.98, "Sc–Al": 2.99}, "neighbours": {"Sc1": "8 Al (2 at 2.99 and 6 at 3.01 Å) and 4 Sc (2 at 3.02 and 2 at 3.04 Å) [cuboctahedron]", "Sc2": "8 Al (6 at 3.00 and 2 at 3.01 Å), 2 Sc at 3.02 Å and 2 Zr at 3.03 Å [cuboctahedron]", "Zr": "8 Al (6 at 2.98 and 2 at 2.99 Å), 2 Sc at 3.03 Å and 2 Zr at 3.06 Å [cuboctahedron]", "Al1": "2 Zr at 2.98 Å, 6 Sc (2 at 2.99 and 4 at 3.00 Å) and 4 Al at 3.04 Å [cuboctahedron]", "Al2": "3 Zr (2 at 2.98 and 1 at 2.99 Å), 5 Sc (1 at 3.00 and 4 at 3.01 Å) and 4 Al (2 at 3.02 and 2 at 3.04 Å) [cuboctahedron]"}, "lowest_mixture_of_other_formulas": [{"formula": "ScAl", "space_group": "Pbam", "share_of_atoms": 0.667, "formation_energy_eV_per_atom": -0.479, "structure_is_from": "OQMD"}, {"formula": "Zr6Al7", "space_group": "R-3m", "share_of_atoms": 0.217, "formation_energy_eV_per_atom": -0.558, "structure_is_by_analogy": true}, {"formula": "Zr4Al3", "space_group": "P6/mmm", "share_of_atoms": 0.117, "formation_energy_eV_per_atom": -0.512, "structure_is_from": "the Materials Project"}], "energy_above_that_mixture_meV_per_atom": 32}, "structure": {"cell": {"a": 4.289, "b": 8.373, "c": 12.882}, "sites": [["Sc", "4e", 0, 0.25, 0.1662], ["Sc", "4e", 0, 0.25, 0.4991], ["Zr", "4e", 0, 0.25, 0.8348], ["Al", "4a", 0, 0, 0], ["Al", "8h", 0, 0.0023, 0.6676]], "relaxed_in": "r²SCAN", "before_relaxation": {"source": "a calculated one from the Alexandria database", "space_group": "Imma", "cell": {"a": 4.34, "b": 8.246, "c": 12.991}, "sites": [["Sc", "4e", 0, 0.25, 0.1657], ["Sc", "4e", 0, 0.25, 0.5004], ["Zr", "4e", 0, 0.25, 0.8342], ["Al", "4a", 0, 0, 0], ["Al", "8h", 0, 0.0013, 0.6673]]}}, "notes_on_the_results": {"notes": ["The relaxed crystal is itself among the listed phases, one from Alexandria.", "The magnetic order is undecided, since the lowest states are too close to rank with confidence. DFT often gives a metal weak moments that the real one lacks, so this one's may not be real."]}, "run_times": {"relaxation_and_ground_state": ["The learned potential PET-MAD, first guess at the structure, which DFT may not use (12 atoms): 26 s on 4 vCPUs (AMD EPYC).", "r²SCAN single point, 2 runs (12 atoms): 11 s (189 k-points, light settings) and 19 s (48 k-points, spin-polarised) on 4 vCPUs (AMD EPYC).", "r²SCAN single point, 25 runs (spin-polarised): from 9 s (12 atoms, 189 k-points, light settings) to 78 s (24 atoms, 144 k-points, light settings) on 16 vCPUs (AMD EPYC), summing to 13 min.", "r²SCAN relaxation, 2 runs (spin-polarised): 21 s (12 atoms, 189 k-points, 6 steps) and 56 s (24 atoms, 200 k-points, 4 steps) on 16 vCPUs (AMD EPYC).", "r²SCAN single point with band energies (12 atoms, 400 k-points, bands at 166 k-points, spin-polarised): 27 s on 16 vCPUs (AMD EPYC).", "Together these used 3.9 vCPU-hours."]}}